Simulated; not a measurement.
{"material": "amorphous SiO₂/largely crystalline HfO₂ with an oxide layer of 75% Sn and 25% Mg", "family": "dipole layers between amorphous silica and largely crystalline hafnia", "design": {"dopant": "Sn", "codopant": "Mg", "share": 25}, "added_cations_1e14_per_cm2": {"Mg": 1.81, "Sn": 5.44}, "method": "Learned potentials made this structure. NEP89 quenched the two films, and PET-MAD relaxed them, and then, with every mass set to 25 u, melted the middle of the stack at 5000 K, held it at 3200 K for 4.5 ps, cooled it to 1400 K in 9 ps and then to 100 K, and relaxed it. r²SCAN at 500 eV (PAW, Γ point, dipole correction) then relaxed it for up to 12 steps, towards 0.12 eV/Å. Atoms tagged 0 stayed where the potentials put them, and those tagged 2 moved as one body. The undoped stacks' and crystalline oxides' values were calculated beforehand in the DFT code, with the same PAW files. A threshold shift is the vacuum step of a blank, which is the same stack with a layer of HfO₂, less this stack's.", "check_against_measurements": "This method missed its check: for six elements, differences between mean shifts were 0.32 V off, where 0.25 was allowed and predicting no change gives 0.44. That supports a large change's direction, and not its size. The other quantities are unchecked. No measured shift was compared for Sn.", "limits": "There is no silicon channel, gate metal or fixed charge, and the layer was put at the interface by hand. The potentials have no explicit long-range electrostatics. PET-MAD's energies favour large dipoles more than r²SCAN's do, so it probably exaggerates differences between layers. The slab's free faces can set its gap. The melt's height is fixed by an assumed volume for each oxide, which the added thickness mostly repeats.", "note": "This is one small glass. Its step scatters from glass to glass by 0.6 to 1.2 V, depending on the layer, so only the mean of many is a prediction. A state's shares are as the DFT code divides it among the atoms, and another division would give other shares.", "zero_of_the_shifts": "The blank only adds HfO₂ to HfO₂, which should shift nothing, yet its vacuum step lies 0.26 ± 0.05 V from that of the stack with no layer, for an unknown cause. So the zero of these shifts is unsure by about that much, and those from the blank were mostly more negative than the measured ones. This layer's mean shift is negative from the blank and positive from the stack with no layer, so the calculation doesn't show which way it moves a threshold.", "threshold_shift_of_all_cells_V": {"mean": -0.098, "standard_error": 0.077, "cells": 116, "mean_from_the_stack_with_no_layer": 0.179}, "r2SCAN": {"vacuum_step_hafnia_less_silica_eV": -1.75, "slab_gap_eV": 2.903, "highest_filled_state_shares": {"O": 0.96, "Si": 0.01, "Hf": 0.01, "Sn": 0.01, "Mg": 0.0}, "lowest_empty_state_shares": {"O": 0.57, "Si": 0.04, "Hf": 0.03, "Sn": 0.36, "Mg": 0.01}, "threshold_shift_V": 0.226, "largest_force_left_eV_per_angstrom": 0.116, "dopants": {"Mg": {"effective_coordination_number": 4.06, "oxygen_bond_angstrom": 2.05, "share_of_its_oxygens_on_Si": 0.78, "share_of_its_oxygens_on_Hf": 0.56}, "Sn": {"effective_coordination_number": 4.52, "oxygen_bond_angstrom": 2.002, "share_of_its_oxygens_on_Si": 0.62, "share_of_its_oxygens_on_Hf": 0.38}}, "Si_O_Si_bridges": 36, "oxygens_on_one_Si": 24, "O_O_bonds": 0}, "structure_from_the_learned_potentials": {"cell_angstrom": [10.5, 10.5, 29.0], "elements": "O Si Si O O O Si O O O O Si O Si Si O Si Si O O O Si Si O O O O O O O O O Si O O O Si Si O O O Si O O O O Si O Si O Si O O O O Si O O Si Si O O Si Si O O Si O Si O O O Hf O O Hf O O Hf O O O Hf Hf Hf O O Hf O O Hf O O Hf O O O Hf O O O O O O Hf Hf O O O O O O O O O O O Hf Hf O O O O O O Hf Hf O O Hf O O Hf Hf Hf O O O O Hf O Hf Hf Hf O O Sn Mg O O O Sn O Sn Mg O O O O O Sn Sn O O O Sn", "tags": "1101111001111010111110111011011110010100000000110000011001111100100100001221221122211221221112221111111221112112122212211121221222112222211112211111111111111111111111", "positions_angstrom": [[1.279, 2.3, 9.609], [1.708, 8.006, 9.48], [0.545, 3.571, 8.918], [9.287, 1.684, 13.651], [0.033, 4.547, 10.106], [9.085, 1.062, 10.815], [6.338, 3.036, 11.198], [4.433, 6.752, 5.331], [5.133, 9.379, 5.827], [9.491, 9.098, 10.738], [4.849, 5.502, 9.555], [8.43, 1.411, 12.268], [0.428, 8.416, 16.006], [8.955, 9.348, 6.968], [4.594, 10.225, 16.089], [5.259, 4.156, 5.387], [10.025, 5.992, 10.576], [7.292, 6.788, 14.83], [1.817, 3.662, 18.03], [5.906, 1.722, 10.307], [7.665, 2.797, 12.068], [8.358, 6.497, 8.222], [3.545, 9.933, 11.19], [6.021, 10.304, 15.214], [5.232, 3.499, 12.266], [4.256, 7.725, 7.769], [8.716, 6.432, 9.763], [9.738, 6.194, 12.142], [6.817, 6.023, 8.145], [4.082, 9.344, 12.614], [8.676, 5.819, 14.802], [7.205, 7.805, 13.588], [5.89, 0.287, 9.538], [9.848, 2.943, 7.944], [9.446, 10.3, 8.182], [4.854, 9.814, 10.272], [4.066, 5.213, 5.765], [2.04, 2.246, 11.059], [5.896, 3.523, 7.798], [5.955, 1.586, 5.872], [10.474, 4.151, 5.655], [6.244, 3.152, 6.252], [1.408, 8.662, 8.005], [2.59, 8.597, 5.764], [10.284, 9.016, 6.042], [8.441, 7.936, 7.542], [2.359, 4.987, 15.489], [2.747, 3.69, 11.097], [6.064, 0.06, 6.486], [7.864, 3.404, 6.065], [1.165, 8.214, 6.472], [2.559, 4.74, 5.318], [1.379, 4.453, 7.821], [7.323, 10.07, 9.634], [0.99, 2.115, 12.277], [1.242, 4.994, 6.269], [0.971, 6.608, 6.301], [2.574, 6.656, 9.373], [10.375, 9.686, 15.161], [8.92, 10.258, 9.8], [3.048, 0.98, 11.203], [6.878, 4.128, 10.131], [9.262, 3.897, 6.73], [3.867, 6.323, 8.558], [2.345, 9.096, 10.471], [5.434, 0.229, 7.986], [4.122, 8.143, 6.17], [0.524, 7.259, 10.294], [6.134, 4.733, 8.859], [9.126, 5.378, 7.371], [7.634, 10.082, 6.329], [3.843, 5.244, 7.364], [3.696, 2.59, 17.685], [5.582, 7.72, 21.866], [5.581, 10.443, 21.672], [0.312, 2.336, 18.363], [9.081, 7.72, 21.864], [7.333, 5.234, 23.627], [0.513, 7.454, 17.714], [5.793, 4.015, 17.688], [9.084, 10.443, 21.673], [0.331, 2.793, 23.677], [9.081, 3.941, 23.254], [9.169, 4.993, 19.558], [7.262, 2.542, 18.113], [3.83, 5.234, 23.627], [9.08, 2.469, 21.864], [3.762, 7.779, 18.508], [3.831, 8.042, 23.679], [7.331, 2.792, 23.682], [8.885, 10.321, 19.542], [0.326, 0.791, 19.956], [9.186, 3.735, 17.831], [9.083, 9.19, 23.256], [0.332, 8.042, 23.678], [0.332, 10.484, 23.629], [7.09, 9.223, 19.135], [2.102, 4.964, 19.536], [5.469, 6.642, 18.029], [3.497, 4.102, 16.286], [7.369, 3.887, 19.699], [2.298, 6.389, 18.054], [1.863, 8.818, 18.453], [0.33, 5.234, 23.627], [2.082, 3.94, 23.254], [3.134, 7.854, 13.833], [3.854, 6.375, 20.055], [5.536, 1.52, 18.199], [7.331, 10.483, 23.629], [3.798, 1.155, 20.043], [3.906, 3.894, 19.448], [9.083, 5.194, 21.67], [2.047, 1.235, 18.067], [2.082, 10.443, 21.672], [5.582, 5.194, 21.671], [5.582, 2.469, 21.866], [7.474, 2.451, 16.081], [5.582, 3.94, 23.254], [7.331, 6.605, 22.153], [9.51, 8.618, 18.608], [4.746, 9.539, 17.62], [0.352, 6.291, 19.907], [2.082, 2.468, 21.864], [9.0, 1.267, 18.21], [3.832, 2.793, 23.68], [3.831, 1.354, 22.155], [5.602, 5.05, 19.463], [7.332, 8.042, 23.681], [2.081, 5.194, 21.671], [2.082, 9.19, 23.255], [0.223, 3.65, 19.912], [1.092, 0.254, 14.851], [0.331, 6.604, 22.153], [5.582, 9.19, 23.256], [0.33, 1.354, 22.154], [2.081, 7.72, 21.862], [3.831, 10.484, 23.63], [3.934, 9.109, 19.966], [0.108, 2.922, 15.842], [2.241, 10.425, 19.588], [7.474, 6.426, 19.856], [7.331, 1.354, 22.155], [3.831, 6.605, 22.153], [5.48, 10.48, 19.496], [7.34, 0.38, 12.981], [0.903, 5.502, 16.063], [9.562, 4.694, 16.09], [5.074, 5.34, 16.384], [3.951, 1.202, 16.19], [1.392, 8.075, 13.104], [9.173, 10.417, 15.985], [3.637, 4.579, 12.565], [3.783, 9.075, 15.298], [0.727, 2.063, 14.189], [6.083, 9.341, 13.354], [6.042, 5.814, 14.908], [2.212, 4.084, 14.058], [3.181, 6.35, 15.235], [7.435, 7.744, 16.203], [7.27, 1.077, 20.048], [7.75, 0.851, 15.018], [10.079, 8.132, 12.369], [9.579, 9.33, 13.783], [9.258, 6.183, 17.732], [3.823, 6.465, 12.548], [7.624, 7.576, 18.125]]}, "structure_after_r2SCAN": {"cell_angstrom": [10.5, 10.5, 29.0], "elements": "O Si Si O O O Si O O O O Si O Si Si O Si Si O O O Si Si O O O O O O O O O Si O O O Si Si O O O Si O O O O Si O Si O Si O O O O Si O O Si Si O O Si Si O O Si O Si O O O Hf O O Hf O O Hf O O O Hf Hf Hf O O Hf O O Hf O O Hf O O O Hf O O O O O O Hf Hf O O O O O O O O O O O Hf Hf O O O O O O Hf Hf O O Hf O O Hf Hf Hf O O O O Hf O Hf Hf Hf O O Sn Mg O O O Sn O Sn Mg O O O O O Sn Sn O O O Sn", "tags": "1101111001111010111110111011011110010100000000110000011001111100100100001221221122211221221112221111111221112112122212211121221222112222211112211111111111111111111111", "positions_angstrom": [[1.287, 2.265, 9.529], [1.696, 7.991, 9.46], [0.545, 3.571, 8.918], [9.325, 1.761, 13.545], [0.047, 4.533, 10.115], [9.17, 1.113, 10.722], [6.332, 3.054, 11.171], [4.433, 6.752, 5.331], [5.133, 9.379, 5.827], [9.434, 9.1, 10.767], [4.849, 5.495, 9.563], [8.491, 1.446, 12.158], [0.484, 8.504, 15.846], [8.955, 9.348, 6.968], [4.583, 10.299, 15.798], [5.259, 4.156, 5.387], [10.027, 6.0, 10.536], [7.486, 6.942, 14.554], [1.913, 3.814, 17.76], [5.862, 1.734, 10.307], [7.652, 2.795, 12.035], [8.358, 6.497, 8.222], [3.55, 9.924, 11.116], [6.013, 10.218, 14.921], [5.247, 3.605, 12.224], [4.256, 7.725, 7.769], [8.659, 6.374, 9.776], [9.805, 6.179, 12.105], [6.817, 6.023, 8.145], [4.069, 9.356, 12.56], [8.653, 5.763, 14.557], [7.705, 7.902, 13.22], [5.896, 0.304, 9.53], [9.848, 2.943, 7.944], [9.446, 10.3, 8.182], [4.909, 9.777, 10.272], [4.066, 5.213, 5.765], [2.101, 2.241, 10.937], [5.896, 3.523, 7.798], [5.955, 1.586, 5.872], [10.474, 4.151, 5.655], [6.244, 3.152, 6.252], [1.408, 8.662, 8.005], [2.59, 8.597, 5.764], [10.284, 9.016, 6.042], [8.441, 7.936, 7.542], [2.483, 5.064, 15.262], [2.829, 3.674, 10.89], [6.064, 0.06, 6.486], [7.864, 3.404, 6.065], [1.165, 8.214, 6.472], [2.559, 4.74, 5.318], [1.379, 4.453, 7.821], [7.338, 10.129, 9.64], [1.07, 2.153, 12.171], [1.242, 4.994, 6.269], [0.971, 6.608, 6.301], [2.606, 6.663, 9.413], [10.438, 9.829, 15.108], [8.941, 10.261, 9.789], [3.096, 0.975, 11.098], [6.906, 4.117, 10.101], [9.262, 3.897, 6.73], [3.867, 6.323, 8.558], [2.337, 9.088, 10.449], [5.434, 0.229, 7.986], [4.122, 8.143, 6.17], [0.434, 7.252, 10.077], [6.134, 4.733, 8.859], [9.126, 5.378, 7.371], [7.634, 10.082, 6.329], [3.843, 5.244, 7.364], [3.698, 2.637, 17.387], [5.674, 7.915, 21.558], [5.673, 10.638, 21.365], [0.379, 2.509, 18.071], [9.174, 7.914, 21.557], [7.426, 5.428, 23.32], [0.604, 7.586, 17.578], [6.23, 4.446, 17.306], [9.176, 10.638, 21.365], [0.423, 2.988, 23.37], [9.174, 4.135, 22.946], [9.242, 5.144, 19.287], [7.346, 2.754, 17.782], [3.923, 5.429, 23.32], [9.172, 2.664, 21.557], [3.861, 7.988, 18.214], [3.923, 8.237, 23.372], [7.424, 2.987, 23.375], [8.961, 10.517, 19.249], [0.416, 0.977, 19.663], [9.25, 3.904, 17.557], [9.175, 9.384, 22.948], [0.425, 8.237, 23.371], [0.425, 10.679, 23.322], [7.167, 9.456, 18.748], [2.261, 5.132, 19.23], [5.61, 6.943, 17.712], [3.655, 4.197, 16.042], [7.469, 4.064, 19.479], [2.424, 6.549, 17.768], [1.936, 8.97, 18.239], [0.423, 5.429, 23.32], [2.175, 4.134, 22.946], [2.991, 7.933, 13.68], [3.974, 6.564, 19.745], [5.575, 1.824, 17.94], [7.424, 10.677, 23.322], [3.847, 1.371, 19.709], [4.092, 4.113, 18.997], [9.176, 5.388, 21.362], [2.083, 1.353, 17.734], [2.175, 10.637, 21.365], [5.675, 5.389, 21.364], [5.675, 2.664, 21.559], [7.439, 2.388, 15.81], [5.675, 4.135, 22.947], [7.424, 6.8, 21.846], [9.573, 8.768, 18.404], [4.815, 9.775, 17.371], [0.461, 6.481, 19.595], [2.175, 2.663, 21.557], [9.08, 1.486, 17.964], [3.924, 2.988, 23.372], [3.924, 1.548, 21.848], [5.77, 5.274, 19.12], [7.425, 8.236, 23.374], [2.173, 5.388, 21.363], [2.174, 9.384, 22.947], [0.304, 3.837, 19.618], [1.154, 0.416, 14.899], [0.423, 6.799, 21.845], [5.675, 9.385, 22.948], [0.423, 1.549, 21.847], [2.174, 7.915, 21.555], [3.924, 10.678, 23.323], [4.033, 9.312, 19.682], [0.174, 3.061, 15.673], [2.313, 10.597, 19.304], [7.568, 6.637, 19.553], [7.423, 1.549, 21.848], [3.924, 6.8, 21.846], [5.563, 10.708, 19.186], [7.423, 0.348, 12.799], [1.028, 5.623, 15.804], [9.708, 4.867, 15.874], [5.176, 5.576, 16.003], [4.029, 1.314, 15.854], [1.198, 8.054, 13.059], [9.187, 10.454, 15.96], [3.635, 4.699, 12.308], [3.645, 9.124, 15.22], [0.755, 2.131, 14.053], [6.161, 9.303, 13.057], [6.027, 6.339, 14.516], [2.292, 4.179, 13.851], [3.319, 6.418, 15.025], [7.711, 7.921, 15.867], [7.338, 1.251, 19.748], [7.793, 0.758, 14.834], [9.752, 8.125, 12.479], [9.688, 9.644, 13.688], [9.34, 6.34, 17.456], [3.681, 6.592, 12.312], [7.712, 7.77, 17.815]]}, "run_times": ["melt and quench of 2 cells with the learned potential PET-MAD, 64 runs (166 atoms): 2,126 to 6,181 s each on 4 vCPUs (AMD EPYC, Intel Xeon).", "r²SCAN relaxation, 127 runs (166 atoms): 137 to 1,280 s each on 16 vCPUs (AMD EPYC, Intel Xeon).", "HSE06 single point, 4 runs (166 atoms): 487 to 764 s each on 16 vCPUs (AMD EPYC, Intel Xeon)."]}